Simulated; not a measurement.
{"formula": "MgV3O9", "space_group": "C2/c", "property": "electronic permittivity and Born charges", "method": {"name": "HSE06 perturbation theory, with the ions held, on the structure from r²SCAN, in its magnetic order", "program": "dft", "known_error": "In our tests of HSE06 on 15 magnetic insulators, beside four in which it gave no value or didn't finish, the electronic permittivity was typically 6% from the measured one, and no crystal's mean error was much over 10%, except in two compounds of Eu, whose values were 20 and 51% too high."}, "notes": ["The indices and the reflectance, at normal incidence, hold well below the gap and above the vibrations, and the polarisability is by Clausius and Mossotti's relation. A single permittivity is a mean over directions, and the single index and the reflectance follow from the mean electronic permittivity. The principal indices are listed lowest first, and the birefringence is their spread.", "Tensors have x along a and y in the plane of a and b, and a Born tensor is that of the atom at its site's listed position, with a row for each direction of the field. An element's sites are numbered in the structure's order.", "The structure's stability wasn't tested in HSE06.", "The remaining notes are on the crystal's structure and ground state.", "Where the moments lie on non-metals, the gap in r²SCAN can be far narrower than a hybrid functional's.", "r²SCAN can choose the wrong magnetic order, or give one to a crystal that really has none."], "caution": "Some of these results are doubtful; see the notes after them.", "structure": {"cell": {"a": 14.189, "b": 7.21, "c": 10.144, "beta": 127.15}, "sites": [["Mg", "4c", 0.25, 0.25, 0], ["V", "4e", 0, 0.4643, 0.25], ["V", "8f", 0.1231, 0.1031, 0.1823], ["O", "4a", 0, 0, 0], ["O", "8f", 0.0748, 0.3264, 0.2007], ["O", "8f", 0.0932, 0.3878, 0.9023], ["O", "8f", 0.1688, 0.0266, 0.8451], ["O", "8f", 0.2313, 0.131, 0.1689]], "relaxed_in": "r²SCAN", "starting_structure": "a calculated one from the Alexandria database"}, "values": {"electronic_permittivity": 4.12, "refractive_index": 2.03, "principal_refractive_indices": [1.799, 1.894, 2.356], "birefringence": 0.558, "reflectance_below_the_gap": 0.116, "electronic_polarisability_Å3_per_formula_unit": 25.2, "electronic_permittivity_tensor": [[3.61, 0, 0.85], [0, 3.59, 0], [0.85, 0, 5.18]], "born_charges_e": [{"site": "Mg", "mean": 2.99, "tensor": [[3.08, -0.04, -0.72], [-0.57, 2.93, -0.27], [0.93, -0.44, 2.96]]}, {"site": "V1", "mean": 1.69, "tensor": [[3.54, 0, -3.14], [0, 4.95, 0], [-2.37, 0, -3.43]]}, {"site": "V2", "mean": 4.73, "tensor": [[3.8, -1.24, 0.65], [0.19, 4.42, 0.07], [-0.26, -0.17, 5.98]]}, {"site": "O1", "mean": -2.74, "tensor": [[-1.12, -0.51, -1.47], [-0.68, -1.65, -1.73], [-1.95, -2.37, -5.45]]}, {"site": "O2", "mean": -2.16, "tensor": [[-2.7, 2.52, 0.59], [2.13, -3.18, -0.55], [0.63, -0.48, -0.59]]}, {"site": "O3", "mean": 0.15, "tensor": [[-0.12, -0.83, 1.25], [0.51, -1.51, 1.13], [0.78, -1.64, 2.09]]}, {"site": "O4", "mean": -2.13, "tensor": [[-0.89, -0.24, -0.3], [0.31, -1.85, -1.15], [0.09, -1.75, -3.64]]}, {"site": "O5", "mean": -1.57, "tensor": [[-2.84, -0.33, 0.47], [-0.51, -0.98, 0.11], [0.46, 0.06, -0.88]]}]}, "ground_state": {"method": "r²SCAN", "program": "dft", "energy_above_hull_meV_per_atom": 131, "magnetic_order": "ferromagnetic", "kind_of_order_is_decided_in_this_method": false}, "notes_on_the_results": {"notes": ["Where the gap without exact exchange is narrow or closed, as it is here, HSE06's electronic permittivity can be far off.", "The remaining notes are on the crystal's structure and ground state.", "The magnetic order is undecided, since the lowest states are too close to rank with confidence."]}, "run_times": {"this_property": ["HSE06 single point (26 atoms, 24 k-points, spin-polarised): 65 s on 16 vCPUs (Intel Xeon).", "HSE06 DFPT permittivity and Born charges with their ground state (26 atoms, 24 k-points, further k-points of its own for the field's response, spin-polarised): 18 min on 32 vCPUs (Intel Xeon).", "Together these used 9.7 vCPU-hours."]}}